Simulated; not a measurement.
{"formula": "Mg2TaVO6", "space_group": "R3", "property": "lattice thermal conductivity", "of": {"temperature_K": 300}, "method": {"name": "the phonons' Boltzmann equation with three-phonon, four-phonon and isotope scattering but none by spins, and wave-like tunnelling between branches, on forces from r²SCAN+U", "program": "The DFT code, phono3py 4.13 and FourPhonon 1.3, with our own scripts for the force constants", "known_error": "In our test of r²SCAN near 300 K on 44 crystals that are bonded in three dimensions, it lay typically 13% above single crystals' measured values and 50% above polycrystals', and one in ten was off by a factor of 2. None of those was a metal or a magnet, or held hydrogen."}, "notes": ["Ta and V are ordered here on sites with like surroundings, over which a real sample may mix them at random. The conductivity is the ordered model's. Scattering by disorder is left out, so the disordered alloy's may be several times lower, above all where it mixes unlike masses.", "The conductivity is a mean over directions, for the perfect lattice as it is at 0 K, whether or not that survives to this temperature.", "The force constants were fitted to the forces in 70 randomly displaced supercells, with Born charges found by perturbation theory with PBEsol+U, on the crystal as relaxed in that, with a U of 2.4 eV on V.", "The strongest bonds set the cubic forces' share, which says little of a loosely held atom.", "The carriers' medians are weighted by the heat that each mode carries, and that of the free path needn't be the product of the other two. These medians follow whichever modes still carry the heat, so more scattering can raise them.", "Branches are counted from the lowest at each wavevector.", "The phonons' mesh has 1,089 wavevectors, and a listed mode's share of the heat is that of all its equivalent wavevectors together. The modes nearest Γ also stand for the longer waves that the mesh misses, so their shares, and those of the lowest frequencies, depend on the mesh.", "Tunnelling between branches is in the conductivity, and is left out of the shares of the heat and of the medians.", "An element's sites are numbered in the order in which the structure lists them.", "The heat capacity and the diffusivity too are the vibrations' alone.", "Wavevectors q are in the reciprocal axes of the conventional cell.", "The values leave out spin–orbit coupling.", "The remaining notes are on the crystal's structure and ground state.", "In our tests on oxides, the gap in r²SCAN with a U missed measured ones by 0.5 eV on average, and was about as often too wide as too narrow.", "r²SCAN+U can choose the wrong magnetic order, or give one to a crystal that really has none."], "values": {"conductivity_W_per_m_K": 6.8, "conductivity_by_axis_W_per_m_K": {"a": 6.9, "b": 6.9, "c": 6.6}, "isotopically_pure_conductivity_W_per_m_K": 6.8, "conductivity_in_100_nm_grains_W_per_m_K": 4.1, "conductivity_by_axis_within_one_100_nm_grain_W_per_m_K": {"a": 4.2, "b": 4.2, "c": 3.8}, "frequency_below_which_heat_is_carried_in_100_nm_grains_cm-1": {"50%": 85, "90%": 286}, "percent_of_heat_by_the_lowest_three_branches_in_100_nm_grains": 84, "lattice_thermal_diffusivity_mm2_per_s": 2.3, "isochoric_heat_capacity_MJ_per_m3_K": 2.95, "heat_carriers": {"median_free_path_nm": 61, "median_speed_km_per_s": 3.8, "median_lifetime_ps": 12, "percent_of_heat_capacity_that_carries_half_the_heat": 0.4}, "frequency_below_which_heat_is_carried_cm-1": {"50%": 63, "90%": 136}, "percent_of_heat_by_frequency_cm-1": {"0 to 50": 27, "50 to 100": 51, "100 to 150": 12, "150 to 200": 1, "200 to 250": 1, "250 to 300": 2, "300 to 350": 2, "over 350": 3}, "percent_of_heat_by_branch": {"1": 21, "2": 38, "3": 32, "4": 1, "5": 1, "6": 1, "7 to 30": 7}, "modes_that_carry_the_most_heat": [{"branch": 3, "at": "q = (1/11, 0, 0)", "equivalent_wavevectors": 6, "frequency_cm-1": 51, "speed_km_per_s": 7.2, "lifetime_ps": 34, "percent_of_heat": 9.9}, {"branch": 2, "at": "q = (1/11, 0, 0)", "equivalent_wavevectors": 6, "frequency_cm-1": 29, "speed_km_per_s": 4.1, "lifetime_ps": 69, "percent_of_heat": 6.3}, {"branch": 2, "at": "q = (1/11, 0, 1/3)", "equivalent_wavevectors": 6, "frequency_cm-1": 43, "speed_km_per_s": 3.9, "lifetime_ps": 72, "percent_of_heat": 6.2}, {"branch": 3, "at": "q = (0, 0, 1/3)", "equivalent_wavevectors": 2, "frequency_cm-1": 57, "speed_km_per_s": 6.8, "lifetime_ps": 44, "percent_of_heat": 5.2}, {"branch": 2, "at": "q = (0, 1/11, 1/3)", "equivalent_wavevectors": 6, "frequency_cm-1": 44, "speed_km_per_s": 4.0, "lifetime_ps": 42, "percent_of_heat": 3.8}, {"branch": 1, "at": "q = (1/11, 0, 0)", "equivalent_wavevectors": 6, "frequency_cm-1": 24, "speed_km_per_s": 3.8, "lifetime_ps": 33, "percent_of_heat": 2.7}, {"branch": 3, "at": "q = (1/11, 0, 1/3)", "equivalent_wavevectors": 6, "frequency_cm-1": 74, "speed_km_per_s": 6.5, "lifetime_ps": 11, "percent_of_heat": 2.5}, {"branch": 1, "at": "q = (0, 1/11, 1/3)", "equivalent_wavevectors": 6, "frequency_cm-1": 41, "speed_km_per_s": 3.8, "lifetime_ps": 27, "percent_of_heat": 2.2}], "heat_capacity_weighted_anharmonic_linewidth_percent_of_frequency": 2.1, "cubic_forces_at_classical_thermal_displacements_percent_of_harmonic": 16, "four_phonon_percent_of_heat_carrying_phonons_scattering": 3, "tunnelling_percent_of_conductivity": 7}, "structure": {"cell": {"a": 5.14, "c": 13.871}, "sites": [["Mg", "3a", 0, 0, 0], ["Mg", "3a", 0, 0, 0.4962], ["Ta", "3a", 0, 0, 0.207], ["V", "3a", 0, 0, 0.7078], ["O", "9b", 0.0398, 0.3482, 0.2744], ["O", "9b", 0.0426, 0.6855, 0.776]], "relaxed_in": "r²SCAN+U (U = 1 eV on V)", "starting_structure": "a calculated one from the Alexandria database"}, "ground_state": {"method": "r²SCAN+U", "program": "dft", "energy_above_hull_meV_per_atom": 32, "magnetic_order": "antiferromagnetic"}, "notes_on_the_results": {"notes": ["The forces are those of the antiferromagnetic state that was calculated, at 0 K. Its spins or orbitals then have less symmetry than the crystal, so the fit averages the force constants over their domains, and misses the harmonic forces by 1.0%. Heat that the spins carry is left out, and so is their scattering of phonons. That scattering would lower the lattice's part, above all where the spins are disordered. In our test at 300 K, MnF₂, MnO and MnTe, and NiO and Fe₂O₃ with a U, came out at 0.7 to 1.4 times their measured conductivities, but Cr₂O₃ at 3.4 times.", "The conductivity would be 3% higher without four-phonon scattering, and unchanged in the relaxation-time approximation.", "Our own correction for the longest sound waves, which phono3py's mesh samples poorly, gives 17% of the conductivity.", "The grains' walls are taken to scatter every phonon. The conductivity in grains includes 0.50 W/(m K) of tunnelling, which was calculated again with the walls' scattering added to the modes' widths. The values by axis within one grain include tunnelling.", "Tunnelling isn't calculated again for the mean values without four-phonon scattering and with one isotope of each element, but is held at 0.50 W/(m K).", "By the fitted force constants, the lowest optical mode at Γ is 195 cm⁻¹, moving the atoms mostly along c, with 48% of its kinetic energy on Mg (45% on Mg2), 31% on Ta and 11% on V; and the lowest mode of the waves that double the cell, at q = (0, 0, 3/2), is 102 cm⁻¹, moving the atoms mostly perpendicular to c, with 66% of its kinetic energy on Ta, 22% on O (15% on O1) and 11% on Mg. A mode can be low because its atoms are heavy, so these shares needn't show which atom is held most loosely.", "A separate calculation of its harmonic spectrum, by frozen waves, found no imaginary mode at its own wavevectors."]}, "run_times": {"this_property": ["Drawing of randomly displaced supercells: 3 s on 4 vCPUs (AMD EPYC).", "r²SCAN+U single point, 74 runs (spin-polarised): from 26 s (60 atoms, 2×2×2 k-mesh) to 4.0 min (100 atoms, 18 k-points) on 16 vCPUs, summing to 1.7 h.", "PBEsol+U single point, 4 runs (20 atoms, spin-polarised): from 12 s (24 k-points, light settings) to 26 s (60 k-points) on 4 vCPUs (AMD EPYC), summing to 77 s.", "PBEsol+U single point (20 atoms, 192 k-points, spin-polarised): 25 s on 16 vCPUs (AMD EPYC).", "PBEsol+U search for the lowest filling of the orbitals, 2 runs (20 atoms, 18 k-points, spin-polarised, light settings): 10 to 66 s each on 4 vCPUs (AMD EPYC).", "PBEsol+U relaxation (20 atoms, 60 k-points, spin-polarised, 6 steps): 18 s on 16 vCPUs (AMD EPYC).", "PBEsol+U single point with band energies, 2 runs (20 atoms, 192 k-points, spin-polarised): 25 s (bands at 22 k-points) and 35 s (bands at 132 k-points) on 16 vCPUs (AMD EPYC).", "PBEsol+U DFPT permittivity and Born charges with their ground state (20 atoms, 80 k-points, further k-points of its own for the field's response, spin-polarised): 1.7 min on 16 vCPUs (AMD EPYC).", "phono3py and FourPhonon, phonon Boltzmann transport with three-phonon scattering and randomly sampled four-phonon processes, after a fit of force constants to given forces (10 atoms, 1,089 three-phonon q-points): 4.5 min on 16 vCPUs (AMD EPYC).", "Together these used 30 vCPU-hours."]}}